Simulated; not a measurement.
{"series": "Ions by the loss of Me from GeMe2(OMe)ₙ, in the gas", "what_changes": "the number of OMe ligands, n", "about": "These values are gathered from the members' own records, and the series may have further members that aren't given here. A pair of members is compared in the methods that have both. The methods disagree on it if two put it in opposite orders, each by more than any stated margin, and it's otherwise too close to tell if one is within that margin. Signs are counted likewise. A percentage is null where the mean size is within the margin. Agreement between methods doesn't show that they're right.", "quantities": [{"quantity": "the threshold at 0 K of dissociative attachment, with the electron on what is lost, in eV", "methods_and_checks": ["A threshold is the least energy that an electron has to bring for the parts at rest, with no barrier or resonance calculated, and a negative one means that the step gives out energy. Single points in PySCF, in a triple-zeta basis with diffuse functions (quadruple zeta for CCSD(T)), on ωB97X-D3(BJ) structures, with a shared spin–orbit shift and, unless the value is vertical, zero-point energy. A member may never have been made. Each ion has the lowest form that any start reached. Other isomers weren't searched for, and may lie lower. Thresholds of attachment aren't checked against measurements."], "members": [{"member": "e⁻ + GeMe2 → GeMe + CH3⁻", "note": "GeMe2 keeps 1 imaginary mode, of up to 65i cm⁻¹, which pushing the atoms that way didn't remove.", "ωB97M-V": 2.68, "PBE0-D3(BJ)": 2.74, "r²SCAN-D4": 2.66, "B2GP-PLYP-D3(BJ)": 2.73, "CCSD(T)": 2.68}, {"member": "e⁻ + GeMe2(OMe) → GeMe(OMe) + CH3⁻", "ωB97M-V": 1.43, "PBE0-D3(BJ)": 1.67, "r²SCAN-D4": 1.64, "B2GP-PLYP-D3(BJ)": 1.55, "CCSD(T)": 1.47}, {"member": "e⁻ + GeMe2(OMe)2 → GeMe(OMe)2 + CH3⁻", "ωB97M-V": 3.4, "PBE0-D3(BJ)": 3.41, "r²SCAN-D4": 3.26, "B2GP-PLYP-D3(BJ)": 3.46, "CCSD(T)": 3.47}], "agreement": {"margin": 0.05, "all methods": {"on_each_member's_sign": {"agree": 3, "disagree": 0}, "on_each_pair's_order": {"agree": 3, "disagree": 0}}, "PBE0-D3(BJ) against ωB97M-V": {"on_each_member's_sign": {"agree": 3, "disagree": 0}, "on_each_pair's_order": {"agree": 3, "disagree": 0}, "mean_difference": 0.103, "mean_absolute_difference_as_percent_of_the_mean_size": 4.1, "mean_absolute_difference_in_changes_between_members_as_percent_of_their_mean_size": 11.7}, "r²SCAN-D4 against ωB97M-V": {"on_each_member's_sign": {"agree": 3, "disagree": 0}, "on_each_pair's_order": {"agree": 3, "disagree": 0}, "mean_difference": 0.0167, "mean_absolute_difference_as_percent_of_the_mean_size": 4.9, "mean_absolute_difference_in_changes_between_members_as_percent_of_their_mean_size": 17.8}, "B2GP-PLYP-D3(BJ) against ωB97M-V": {"on_each_member's_sign": {"agree": 3, "disagree": 0}, "on_each_pair's_order": {"agree": 3, "disagree": 0}, "mean_difference": 0.0767, "mean_absolute_difference_as_percent_of_the_mean_size": 3.1, "mean_absolute_difference_in_changes_between_members_as_percent_of_their_mean_size": 3.6}, "CCSD(T) against ωB97M-V": {"on_each_member's_sign": {"agree": 3, "disagree": 0}, "on_each_pair's_order": {"agree": 3, "disagree": 0}, "mean_difference": 0.0367, "mean_absolute_difference_as_percent_of_the_mean_size": 1.5, "mean_absolute_difference_in_changes_between_members_as_percent_of_their_mean_size": 3.6}}}, {"quantity": "the threshold at 0 K of dissociative ionisation, in eV", "methods_and_checks": ["A threshold is the least energy that an electron has to bring for the parts at rest, with no barrier or resonance calculated, and a negative one means that the step gives out energy. Single points in PySCF, in a triple-zeta basis with diffuse functions (quadruple zeta for CCSD(T)), on ωB97X-D3(BJ) structures, with a shared spin–orbit shift and, unless the value is vertical, zero-point energy. A member may never have been made. Each ion has the lowest form that any start reached. Other isomers weren't searched for, and may lie lower. The check that follows covers only the members that are marked as within it. On 16 measured thresholds of dissociative ionisation (of halomethanes, three hydrides and three carbonyls), ωB97M-V is off by a mean of 0.25 eV (2.1%), which passes the limit of 3% that was set beforehand, as do its trends."], "members": [{"member": "e⁻ + GeMe2 → GeMe⁺ + CH3 + 2 e⁻", "note": "GeMe2 keeps 1 imaginary mode, of up to 65i cm⁻¹, which pushing the atoms that way didn't remove.", "ωB97M-V": 9.63, "PBE0-D3(BJ)": 9.68, "r²SCAN-D4": 9.65, "B2GP-PLYP-D3(BJ)": 9.64, "CCSD(T)": 9.74}, {"member": "e⁻ + GeMe2(OMe) → GeMe(OMe)⁺ + CH3 + 2 e⁻", "ωB97M-V": 9.73, "PBE0-D3(BJ)": 9.72, "r²SCAN-D4": 9.58, "B2GP-PLYP-D3(BJ)": 9.67, "CCSD(T)": 9.83}, {"member": "e⁻ + GeMe2(OMe)2 → GeMe(OMe)2⁺ + CH3 + 2 e⁻", "ωB97M-V": 10.03, "PBE0-D3(BJ)": 9.95, "r²SCAN-D4": 9.81, "B2GP-PLYP-D3(BJ)": 9.92, "CCSD(T)": 10.05}], "agreement": {"margin": 0.05, "all methods": {"on_each_member's_sign": {"agree": 3, "disagree": 0}, "on_each_pair's_order": {"agree": 2, "disagree": 1}}, "PBE0-D3(BJ) against ωB97M-V": {"on_each_member's_sign": {"agree": 3, "disagree": 0}, "on_each_pair's_order": {"agree": 2, "disagree": 0, "too_close_to_tell": 1}, "mean_difference": -0.0133, "mean_absolute_difference_as_percent_of_the_mean_size": 0.5, "mean_absolute_difference_in_changes_between_members_as_percent_of_their_mean_size": 32.5}, "r²SCAN-D4 against ωB97M-V": {"on_each_member's_sign": {"agree": 3, "disagree": 0}, "on_each_pair's_order": {"agree": 2, "disagree": 1}, "mean_difference": -0.117, "mean_absolute_difference_as_percent_of_the_mean_size": 1.3, "mean_absolute_difference_in_changes_between_members_as_percent_of_their_mean_size": 60.0}, "B2GP-PLYP-D3(BJ) against ωB97M-V": {"on_each_member's_sign": {"agree": 3, "disagree": 0}, "on_each_pair's_order": {"agree": 2, "disagree": 0, "too_close_to_tell": 1}, "mean_difference": -0.0533, "mean_absolute_difference_as_percent_of_the_mean_size": 0.6, "mean_absolute_difference_in_changes_between_members_as_percent_of_their_mean_size": 30.0}, "CCSD(T) against ωB97M-V": {"on_each_member's_sign": {"agree": 3, "disagree": 0}, "on_each_pair's_order": {"agree": 3, "disagree": 0}, "mean_difference": 0.0767, "mean_absolute_difference_as_percent_of_the_mean_size": 0.8, "mean_absolute_difference_in_changes_between_members_as_percent_of_their_mean_size": 22.5}}}, {"quantity": "the threshold at 0 K of dissociative attachment, with the electron on what remains, in eV", "methods_and_checks": ["A threshold is the least energy that an electron has to bring for the parts at rest, with no barrier or resonance calculated, and a negative one means that the step gives out energy. Single points in PySCF, in a triple-zeta basis with diffuse functions (quadruple zeta for CCSD(T)), on ωB97X-D3(BJ) structures, with a shared spin–orbit shift and, unless the value is vertical, zero-point energy. A member may never have been made. Each ion has the lowest form that any start reached. Other isomers weren't searched for, and may lie lower. Thresholds of attachment aren't checked against measurements."], "members": [{"member": "e⁻ + GeMe2 → GeMe⁻ + CH3", "note": "GeMe2 keeps 1 imaginary mode, of up to 65i cm⁻¹, which pushing the atoms that way didn't remove.", "ωB97M-V": 2.02, "PBE0-D3(BJ)": 1.82, "r²SCAN-D4": 1.56, "B2GP-PLYP-D3(BJ)": 1.94, "CCSD(T)": 1.91}, {"member": "e⁻ + GeMe2(OMe) → GeMe(OMe)⁻ + CH3", "ωB97M-V": 1.16, "PBE0-D3(BJ)": 1.16, "r²SCAN-D4": 1.0, "B2GP-PLYP-D3(BJ)": 1.17, "CCSD(T)": 1.15}, {"member": "e⁻ + GeMe2(OMe)2 → GeMe(OMe)2⁻ + CH3", "ωB97M-V": 1.41, "PBE0-D3(BJ)": 1.45, "r²SCAN-D4": 1.25, "B2GP-PLYP-D3(BJ)": 1.47, "CCSD(T)": 1.49}], "agreement": {"margin": 0.05, "all methods": {"on_each_member's_sign": {"agree": 3, "disagree": 0}, "on_each_pair's_order": {"agree": 3, "disagree": 0}}, "PBE0-D3(BJ) against ωB97M-V": {"on_each_member's_sign": {"agree": 3, "disagree": 0}, "on_each_pair's_order": {"agree": 3, "disagree": 0}, "mean_difference": -0.0533, "mean_absolute_difference_as_percent_of_the_mean_size": 5.2, "mean_absolute_difference_in_changes_between_members_as_percent_of_their_mean_size": 27.9}, "r²SCAN-D4 against ωB97M-V": {"on_each_member's_sign": {"agree": 3, "disagree": 0}, "on_each_pair's_order": {"agree": 3, "disagree": 0}, "mean_difference": -0.26, "mean_absolute_difference_as_percent_of_the_mean_size": 17.0, "mean_absolute_difference_in_changes_between_members_as_percent_of_their_mean_size": 34.9}, "B2GP-PLYP-D3(BJ) against ωB97M-V": {"on_each_member's_sign": {"agree": 3, "disagree": 0}, "on_each_pair's_order": {"agree": 3, "disagree": 0}, "mean_difference": -0.00333, "mean_absolute_difference_as_percent_of_the_mean_size": 3.3, "mean_absolute_difference_in_changes_between_members_as_percent_of_their_mean_size": 16.3}, "CCSD(T) against ωB97M-V": {"on_each_member's_sign": {"agree": 3, "disagree": 0}, "on_each_pair's_order": {"agree": 3, "disagree": 0}, "mean_difference": -0.0133, "mean_absolute_difference_as_percent_of_the_mean_size": 4.4, "mean_absolute_difference_in_changes_between_members_as_percent_of_their_mean_size": 22.1}}}]}